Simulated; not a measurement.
{"step": "H in the O vacancy → the vacancy + H on a nearby anion, in a cell of charge +1", "site": "a vacancy of O", "place": "7.6 Å into the SnO from interface 1, SnO(001) under amorphous Al₂O₃", "stack": "amorphous Al₂O₃ on SnO(001)", "series": ["the reactions of one O vacancy (at O58, a vacancy of O) in a stack of amorphous Al₂O₃ on SnO(001), by the reagent", "the step H in the O vacancy → the vacancy + H on a nearby anion, in a cell of charge +1, at the O vacancy of SnO in a stack of amorphous Al₂O₃ on SnO(001), by its depth at interface 1, SnO(001) under amorphous Al₂O₃"], "model": "The clean cell has 221 atoms and is 10.7 × 10.7 Å in the plane. It repeats 15 Å of SnO and 13 Å of amorphous Al₂O₃, with no vacuum. The periodic stack has 15 Å of SnO(001), at its own lattice, and 13 Å of amorphous Al₂O₃, with two abrupt interfaces and no hydrogen. The glass was melted and quenched between the crystal's faces, with springs to keep the crystal whole, on the learned potential NEP89, and then annealed on the learned potential PET-MAD, while a restraint kept the layers from polarising along the normal. This one was chosen from 8 that r²SCAN+rVV10 relaxed, by their energies, gaps, built-in fields and odd coordinations. r²SCAN+rVV10 aged it by keeping whichever of 350 local disturbances lowered it, and relaxed its atoms and its period. Every Sn keeps its four O neighbours, and the outer ones' lone pairs face the glass. Three of those bond to Al, at 2.65 to 2.96 Å, and no other bond crosses. The disorder of so small a cell leaves a built-in field of about 0.2 V/nm in the SnO, in r²SCAN+rVV10. It is one model of many possible local structures.", "method": "Plane-wave PAW DFT in our DFT code, with waves that fade out about a cutoff of 510 eV and end at 561, the one k-point (¼, ¼, ¼) and 0.01 eV of Gaussian smearing. A model of springs sketched routes for this step, with its possible partners and the sides from which they meet. A learned potential followed those, and proposed 4 routes. The meta-GGA r²SCAN took a single point at each one's top, and relaxed the ends of each, with all atoms free in a fixed lattice. It ran a climbing-image nudged elastic band of five inner images on 3 of them, and the one with about the lowest top is given, with a preference for the named bonds and for low ends. The screened hybrid HSE06 then relaxed that route's ends and band again. The values in the double range-separated hybrid HISS are single points on HSE06's structures. In this stack r²SCAN has rVV10 and HSE06 has D3(BJ), and the others have no dispersion. A charge's periodic images are removed by this study's own solution of Komsa and Pasquarello's model for layered dielectrics. A band edge is the bulk's in the same functional, lined up by the potential in its layer. Every functional's start, top and end were solved with a search for lower electronic states. This is one step at one site of one model, and another mechanism can be lower. The energies have no vibrations, tunnelling or temperature.", "known_errors": "Against 10 measured activation energies of H₂'s reaction with dangling bonds and of the H's loss, with zero-point terms, HSE06 was 0.35 eV off on average (16% of their size). That missed our marks, but beat predicting no change between like cases. The others' mean misses were: HISS 0.36 eV (17%), r²SCAN 0.39 eV (18%). At the Si and Ge of a channel, its barriers counted from H₂ in the gas were on average 0.33 eV too low (21%), and its energies to free an H atom 0.48 eV too high (18%). Some of the measured barriers count from H₂ dissolved in the oxide, which could move that first error by 0.1 eV (6%) either way. Those are all in Si, SiGe, SiC or SiO₂, and no other material's, passivant's or step's energy was checked. In 162 cases drawn at random, a wider search from another seed found a top over 0.1 eV lower in r²SCAN for 11, by up to 1.05 eV (65% of its barrier). In 124 cases, VASP's r²SCAN barrier on the same structures differed by 0.01 eV on average (0.9%).", "notes": ["The two paths differ in whether Sn25–O52 and Sn31–O60 change, so some of the functionals' spread may come from that."], "conventions": "The reaction energy is the end's less the start's. Each is this route's own local minimum, with the reactants or the products side by side, and their lowest form can lie well under it. Atoms keep their numbers in the clean stack, but for added ones and the site's own H, which follow those, and z runs across the layers. Each near atom is given in one periodic image, so a bond may cross the cell's edge. An IAO charge is an atom's charge in our DFT code's intrinsic atomic orbitals. This thin cell's gap is wider than the bulk's, so it can hold a carrier on atoms that it would leave in a thick layer.", "bonds_in_HSE06": {"broken": ["Sn18–H222", "Sn22–O60", "Sn25–O52", "Sn31–O60"], "formed": ["O60–H222"]}, "barrier_eV": {"HSE06": 1.7, "HISS": 1.81, "r²SCAN": 1.71}, "reverse_barrier_eV": {"HSE06": 0.71, "HISS": 0.77, "r²SCAN": 0.59}, "reaction_energy_eV": {"HSE06": 0.99, "HISS": 1.04, "r²SCAN": 1.13}, "agreement_of_the_functionals": {"spread_of_the_barrier": "0.11 eV, or 6% of HSE06's barrier", "all_give_the_reaction_energy_one_sign": true}, "paths": {"HSE06": {"distance_along_it_angstrom": [0.0, 0.66, 1.24, 1.9, 2.58, 3.43, 4.25], "uncorrected_energy_eV": [0.0, 0.05, 0.52, 1.7, 1.23, 1.12, 0.99], "lengths_angstrom": {"Sn18–H222": [2.09, 2.04, 1.99, 2.22, 2.7, 3.42, 4.09], "Sn21–H222": [2.58, 2.62, 2.61, 2.44, 2.36, 2.46, 2.6], "Sn22–O60": [2.33, 2.47, 2.93, 3.3, 3.2, 3.24, 3.24], "Sn25–O52": [2.28, 2.32, 2.5, 2.56, 2.72, 2.79, 2.67], "Sn28–H222": [2.37, 2.6, 2.66, 2.47, 2.34, 2.4, 2.46], "Sn31–O60": [2.29, 2.32, 2.69, 3.12, 2.95, 2.66, 2.61], "O60–H222": [2.73, 2.74, 2.22, 1.35, 0.99, 0.97, 0.98]}}, "r²SCAN": {"distance_along_it_angstrom": [0.0, 0.9, 1.8, 2.31, 2.9, 3.6, 4.16], "uncorrected_energy_eV": [0.0, 0.21, 1.71, 1.37, 1.34, 1.18, 1.13], "lengths_angstrom": {"Sn18–H222": [2.09, 2.01, 2.25, 2.6, 3.04, 3.71, 4.1], "Sn21–H222": [2.64, 2.64, 2.43, 2.37, 2.41, 2.53, 2.61], "Sn22–O60": [2.33, 2.74, 3.28, 3.2, 3.18, 3.23, 3.24], "Sn28–H222": [2.34, 2.67, 2.47, 2.36, 2.35, 2.43, 2.46], "O60–H222": [2.74, 2.5, 1.34, 1.0, 0.99, 0.98, 0.98]}}}, "hydrogen's_vibrations_in_r²SCAN": {"moving_atoms_with_all_others_held": ["H222"], "harmonic_modes_per_cm": {"start": [537, 872, 893], "top": ["1314i", 805, 1148], "end": [709, 1006, 3270]}, "zero_point_energy_to_add_eV": {"barrier": {"H": -0.022, "D": -0.015}, "reverse_barrier": {"H": -0.188, "D": -0.133}, "reaction_energy": {"H": 0.166, "D": 0.118}}}, "rates": {"about": "Estimates as (kT/h) exp(−barrier/kT), with any zero-point term above, and with no entropy or tunnelling. They are for atoms that already lie as at that end, so the supply of a reactant isn't in them. A barrier under 0.15 eV has none, nor has a path with no top between its ends, or an end that is held or that lies over a dip. The isotope ratio is from the harmonic partition functions of the modes above. An error of 0.1 eV is a factor of 18 at 125 °C, and of 6 at 400 °C.", "forward at 125 °C": {"log10_per_second": {"HSE06": -8.3, "HISS": -9.7, "r²SCAN": -8.4}, "spread_in_decades": 1.4, "rate_over_that_with_D_for_every_moving_H": 1.4}, "forward at 400 °C": {"log10_per_second": {"HSE06": 0.6, "HISS": -0.2, "r²SCAN": 0.5}, "spread_in_decades": 0.8, "rate_over_that_with_D_for_every_moving_H": 1.4}, "reverse at 125 °C": {"log10_per_second": {"HSE06": 6.3, "HISS": 5.6, "r²SCAN": 7.8}, "spread_in_decades": 2.2, "rate_over_that_with_D_for_every_moving_H": 5.1}, "reverse at 400 °C": {"log10_per_second": {"HSE06": 9.2, "HISS": 8.8, "r²SCAN": 10.1}, "spread_in_decades": 1.3, "rate_over_that_with_D_for_every_moving_H": 2.7}}, "electrons_in_HSE06": {"gap of SnO, eV": 0.24, "start": {"iao_charges": {"H222": -0.23, "Sn18": 0.74, "Sn27": 0.77, "Sn28": 0.79, "Sn21": 0.79, "O60": -0.84}, "localised orbitals over the valence edge of SnO": [{"eV": 1.23, "spin": "both", "filling": 0.0, "largest_shares": {"H222": 0.08, "Sn18": 0.07, "Sn28": 0.07, "Sn21": 0.06}}]}, "top": {"iao_charges": {"H222": 0.1, "Sn18": 0.56, "Sn27": 0.58, "Sn28": 0.82, "Sn21": 0.81, "O60": -0.87}, "localised orbitals over the valence edge of SnO": [{"eV": -0.82, "spin": "both", "filling": 1.0, "largest_shares": {"Sn27": 0.09, "H222": 0.08, "Sn18": 0.08, "O60": 0.06}}, {"eV": 1.23, "spin": "both", "filling": 0.0, "largest_shares": {"Sn21": 0.07, "Sn28": 0.05, "Sn22": 0.04, "H222": 0.04}}]}, "end": {"iao_charges": {"H222": 0.33, "Sn18": 0.45, "Sn27": 0.48, "Sn28": 0.79, "Sn21": 0.75, "O60": -0.77}, "localised orbitals over the valence edge of SnO": [{"eV": -0.38, "spin": "both", "filling": 1.0, "largest_shares": {"Sn18": 0.21, "Sn27": 0.19, "Sn21": 0.04, "Sn13": 0.04}}, {"eV": 1.27, "spin": "both", "filling": 0.0, "largest_shares": {"Sn21": 0.08, "Sn28": 0.07, "Sn27": 0.05, "Sn18": 0.05}}]}}, "ends_in_HSE06": {"start": [{"atom": "H222", "bonds_angstrom": {"Sn18": 2.093}}, {"atom": "Sn18", "bonds_angstrom": {"H222": 2.093, "O53": 2.147, "O64": 2.271, "O59": 2.273}, "bond_angles_degrees": [72.0, 73.8, 75.2, 75.2, 109.1, 123.4]}, {"atom": "Sn27", "bonds_angstrom": {"O51": 2.174, "O62": 2.174, "O59": 2.221}, "bond_angles_degrees": [75.2, 76.4, 115.6]}, {"atom": "Sn28", "bonds_angstrom": {"O54": 2.157, "O60": 2.16, "O64": 2.185}, "bond_angles_degrees": [76.3, 77.6, 112.0]}, {"atom": "Sn21", "bonds_angstrom": {"O57": 2.127, "O60": 2.18, "O51": 2.195}, "bond_angles_degrees": [77.2, 77.6, 111.6]}, {"atom": "O60", "bonds_angstrom": {"Sn28": 2.16, "Sn21": 2.18, "Sn31": 2.288, "Sn22": 2.334}, "bond_angles_degrees": [99.9, 102.3, 102.8, 116.0, 116.2, 118.6]}], "end": [{"atom": "H222", "bonds_angstrom": {"O60": 0.977}}, {"atom": "Sn18", "bonds_angstrom": {"O53": 2.284, "O64": 2.331, "O59": 2.405}, "bond_angles_degrees": [71.1, 72.1, 127.1]}, {"atom": "Sn27", "bonds_angstrom": {"O62": 2.199, "O59": 2.311, "O51": 2.317}, "bond_angles_degrees": [73.7, 74.1, 128.7]}, {"atom": "Sn28", "bonds_angstrom": {"O54": 2.104, "O64": 2.119, "O60": 2.2}, "bond_angles_degrees": [79.1, 87.2, 105.0]}, {"atom": "Sn21", "bonds_angstrom": {"O51": 2.119, "O57": 2.179, "O60": 2.249}, "bond_angles_degrees": [75.4, 77.4, 91.1]}, {"atom": "O60", "bonds_angstrom": {"H222": 0.977, "Sn28": 2.2, "Sn21": 2.249}, "bond_angles_degrees": [93.2, 99.8, 140.4]}]}, "near_atoms_in_HSE06_angstrom": {"start": {"H222": [0.31, -0.11, 0.09], "O60": [-2.42, 0.01, -0.07], "Sn18": [1.41, -1.35, -1.19], "Sn27": [1.56, 1.38, 1.08], "Sn21": [-1.27, 1.41, -1.28], "Sn28": [-1.36, -1.44, 1.12], "O51": [0.14, 2.57, -0.06], "O64": [-0.05, -2.7, -0.1], "O59": [2.86, 0.04, -0.12], "O57": [-2.55, 2.7, -0.18], "O53": [2.65, -2.65, 0.0], "O54": [-2.73, -2.68, 0.0], "Sn37": [-1.11, 1.28, 3.56], "Sn12": [-1.29, -1.31, -3.69], "Sn34": [1.42, -1.43, 3.6], "Sn31": [-3.86, 1.38, 1.06], "Sn30": [-1.29, 4.0, 1.07], "Sn29": [1.32, -4.04, 1.08], "Sn23": [-1.38, -4.05, -1.2], "Sn22": [-3.96, -1.32, -1.22], "Sn20": [1.41, 4.02, -1.22], "Sn25": [4.11, -1.31, 1.06], "O52": [-5.16, 0.05, -0.04], "Sn38": [-3.91, -1.41, 3.53], "Sn15": [-3.85, 1.43, -3.72], "Sn14": [-1.25, 3.98, -3.7], "Sn39": [-1.38, -4.08, 3.63]}, "top, those over 0.1 Å from the start": {"H222": [0.0, 0.0, 0.0], "O60": [-1.35, 0.03, 0.04], "Sn18": [1.45, -1.27, -1.1], "Sn27": [1.54, 1.29, 0.95], "Sn21": [-1.24, 1.55, -1.41], "Sn28": [-1.35, -1.62, 1.29], "O51": [0.1, 2.66, -0.13], "O59": [3.18, 0.02, -0.1], "O53": [2.67, -2.65, 0.11], "Sn31": [-3.87, 1.49, 1.12], "Sn22": [-3.99, -1.44, -1.3], "Sn25": [4.18, -1.37, 1.1], "O52": [-4.79, 0.07, -0.08]}, "end, those over 0.1 Å from the start": {"H222": [-1.37, 0.74, 1.13], "O60": [-1.77, 0.22, 0.4], "Sn18": [1.44, -1.19, -1.14], "Sn27": [1.56, 1.22, 0.88], "Sn21": [-1.18, 1.52, -1.34], "Sn28": [-1.26, -1.71, 1.31], "O51": [0.07, 2.7, -0.1], "O59": [3.26, 0.01, -0.11], "O53": [2.69, -2.65, 0.1], "O54": [-2.7, -2.57, 0.04], "Sn12": [-1.17, -1.28, -3.69], "Sn31": [-3.91, 1.53, 1.1], "Sn22": [-3.98, -1.42, -1.33], "Sn25": [4.17, -1.4, 1.1], "O52": [-4.76, 0.13, -0.16]}}, "other_routes_in_r²SCAN": ["Its top lies 0.08 eV over the given one's.", "Its top lies 0.14 eV over the given one's."], "run_times": ["r²SCAN relaxation in our DFT code (221 atoms): 80 s on 16 vCPUs (AMD EPYC).", "r²SCAN single point with a search for lower states in our DFT code, 4 runs (221 atoms): 106 to 238 s each on 16 vCPUs (AMD EPYC, AMD EPYC 9755).", "sketches of the reaction's routes from a model of springs: 5 s on 2 vCPUs (AMD EPYC).", "searches for saddles and their ends with a learned potential, and not DFT (221 atoms): 48 s on one shared H100.", "r²SCAN single point in our DFT code, 4 runs (221 atoms): 50 to 88 s each on 16 vCPUs (AMD EPYC, Intel Xeon).", "r²SCAN relaxation of a reaction's end in our DFT code, 8 runs (221 atoms): 79 to 419 s each on 16 vCPUs (AMD EPYC, AMD EPYC 9755, Intel Xeon).", "r²SCAN elastic band in our DFT code, 3 runs (221 atoms): 592 to 2,334 s each on 16 vCPUs (AMD EPYC, Intel Xeon).", "HSE06 relaxation in our DFT code (221 atoms): 338 s on 16 vCPUs (AMD EPYC).", "HSE06 single point with a search for lower states in our DFT code (221 atoms): 36 s on one H200.", "HSE06 relaxation of a reaction's end in our DFT code, 2 runs (221 atoms): 303 to 364 s each on 16 vCPUs (AMD EPYC, Intel Xeon).", "HSE06 elastic band in our DFT code (221 atoms): 2,619 s on 32 vCPUs (Intel Xeon).", "HSE06 single point with a search for lower states in our DFT code, 3 runs (221 atoms): 735 to 1,408 s each on 32 vCPUs (Intel Xeon).", "HISS single point with a search for lower states in our DFT code, 3 runs (221 atoms): 620 to 996 s each on 32 vCPUs (AMD EPYC, Intel Xeon).", "HISS single point with a search for lower states in our DFT code (221 atoms): 60 s on one H200.", "r²SCAN displacements of hydrogen in our DFT code, 3 runs (221 atoms): 224 to 434 s each on 16 vCPUs (AMD EPYC 9755, Intel Xeon 6975P-C, Intel Xeon Platinum 8259CL)."]}